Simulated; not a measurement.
{"material": "amorphous Ge₂₅S₆₇Se₈", "nominal_atomic_percent": {"Ge": 25.0, "S": 67.0, "Se": 8.0}, "how_its_cells_were_made": "A learned potential (a NEP) cooled 6 melts of about 100 atoms (starting temperature 1200 K) at 0.7 K/ps, under 0.3 GPa, and another, PET-MAD, annealed them. VASP, in r²SCAN+rVV10 without spin, then relaxed each glass's atoms and volume at 0 K. The melts were cooled under a load, which was chosen to bring six trial glasses near their measured densities. So fast a quench leaves more disorder than a real glass has, and the composition may really crystallise or unmix.", "cell": "Number 5 of 6. One cell's values scatter about the glass's.", "atoms_in_the_cell": {"Ge": 25, "S": 67, "Se": 8}, "structure": {"method": "A learned potential's quench, last relaxed in r²SCAN+rVV10 by our DFT code.", "cubic_cell_side_angstrom": 14.277, "positions_angstrom": {"Ge": [[7.98, 1.94, 7.14], [4.9, 13.48, 1.54], [13.45, 7.26, 11.76], [4.89, 10.11, 9.11], [11.27, 7.22, 9.21], [1.31, 4.99, 2.46], [2.28, 12.85, 13.81], [4.65, 10.72, 3.42], [5.33, 6.39, 13.25], [12.55, 1.32, 6.7], [6.16, 8.33, 3.32], [0.53, 12.56, 10.91], [6.29, 7.79, 10.3], [12.06, 8.72, 13.88], [11.12, 1.35, 12.9], [2.67, 11.95, 8.4], [9.44, 9.04, 3.77], [8.03, 13.63, 13.97], [0.97, 5.44, 5.62], [11.1, 8.53, 6.6], [8.4, 0.39, 10.66], [2.68, 7.87, 3.82], [2.48, 6.25, 12.64], [0.88, 2.56, 7.44], [9.75, 10.77, 0.72]], "S": [[7.1, 6.01, 9.18], [8.3, 11.49, 13.45], [6.89, 7.77, 12.46], [6.35, 3.35, 6.47], [9.91, 8.63, 0.15], [13.1, 0.37, 12.58], [12.66, 13.1, 11.24], [4.63, 6.74, 3.57], [10.01, 1.9, 11.05], [12.97, 10.17, 1.03], [3.04, 2.11, 7.9], [5.64, 9.74, 1.66], [3.41, 0.57, 6.57], [8.11, 7.34, 3.11], [12.48, 9.28, 11.75], [7.18, 4.15, 4.74], [8.82, 1.53, 3.97], [10.72, 6.41, 7.21], [2.54, 1.3, 2.75], [1.93, 13.49, 6.96], [9.86, 2.96, 7.8], [0.63, 11.27, 9.11], [11.99, 3.26, 13.71], [8.69, 5.6, 10.43], [1.12, 4.63, 13.43], [11.37, 7.94, 3.5], [11.78, 13.55, 6.14], [5.98, 9.81, 4.98], [4.35, 12.06, 14.22], [1.39, 11.29, 12.53], [10.55, 4.05, 0.68], [11.87, 9.28, 8.55], [0.81, 0.8, 1.79], [4.44, 12.9, 3.64], [13.24, 5.4, 4.53], [9.64, 7.4, 10.73], [11.78, 11.73, 0.39], [2.25, 3.94, 0.71], [12.55, 8.85, 4.93], [1.32, 7.56, 11.28], [1.18, 7.2, 2.28], [8.22, 0.36, 5.57], [2.53, 10.07, 3.55], [3.72, 10.39, 7.22], [3.98, 1.25, 1.27], [7.06, 9.64, 9.28], [9.32, 5.14, 13.74], [2.43, 4.38, 4.3], [3.59, 7.44, 14.16], [7.57, 4.05, 13.56], [9.37, 12.46, 8.2], [7.17, 2.6, 3.39], [0.78, 4.77, 7.73], [7.07, 13.89, 1.67], [11.15, 3.01, 6.21], [9.22, 9.52, 5.93], [4.24, 5.25, 11.67], [6.22, 5.01, 0.51], [12.77, 5.87, 10.15], [6.9, 0.31, 12.34], [9.15, 12.57, 10.22], [13.52, 4.26, 2.84], [9.09, 11.03, 2.84], [4.14, 8.18, 9.96], [1.76, 0.14, 10.68], [11.46, 12.47, 7.82], [12.93, 6.69, 13.87]], "Se": [[2.44, 0.69, 12.74], [6.84, 1.13, 9.05], [0.95, 12.9, 1.53], [4.3, 12.2, 10.09], [10.03, 0.35, 0.45], [13.53, 1.51, 8.84], [1.79, 7.61, 5.99], [0.17, 1.82, 5.32]]}}, "density": {"method": "The volume that VASP's r²SCAN+rVV10 gave after the learned potential's quench.", "known_error": "It was about 4% under the measured density in 32 chalcogenide glasses and films.", "g_per_cm3": 2.62}, "thermal_conductivity": {"method": "Calculated by the harmonic theory of Allen and Feldman, in r²SCAN+rVV10 without spin, by our plane-wave PAW DFT code. That relaxed the cell's atoms again at its volume, to 0.003 eV/Å, and found its force constants by perturbation theory, at 300 eV and Γ. They were interpolated to 4×4×4 wavevectors, with the long-ranged forces of the Born charges. A mode's diffusivity sums its couplings to the others by the heat flux, and we gave that sum's delta function a Gaussian's standard deviation of 0.61 meV, which is four spacings of the lower half of the modes. The modes have Bose–Einstein statistics, and the structure is frozen at every temperature. Anharmonicity, the long free paths of sound waves, any electrons' heat and a film's interfaces are left out.", "known_error": "It usually reads low, and it failed its check on changes. For about 35 chalcogenide glasses and films at room temperature, it gave a median of about 0.75 of the measured value, and 0.6 to 1.15 for eight in ten. Most bulk selenides read about 0.7, as did Ge₂Sb₂Te₅, the best-measured film, while one laboratory's films and two Te-rich glasses mostly read high. It followed the changes among bulk Ge–Ga–Se glasses, but among like tellurides it did worse than assuming none. Other temperatures are unchecked, and many such glasses soften or crystallise below 600 K.", "at_300_k_w_per_m_k": 0.154, "along_x_y_and_z_at_300_k_w_per_m_k": [0.193, 0.123, 0.147], "by_temperature_w_per_m_k": {"100 K": 0.127, "150 K": 0.14, "200 K": 0.147, "250 K": 0.151, "300 K": 0.154, "400 K": 0.157, "500 K": 0.158, "600 K": 0.159}}, "dielectric_response": {"method": "Perturbation theory in r²SCAN+rVV10 by our DFT code, on one shifted k-point, with the ions' part from the harmonic modes at Γ. One soft mode can dominate that part in a cell.", "known_error": "These weren't checked against measurements, and defect levels in a quenched cell's gap can inflate them. In 99 chalcogenide cells the electronic constant was a median 6% above that of a method in VASP, and the static one 9%.", "electronic_dielectric_constant": 4.3, "static_dielectric_constant": 5.42, "mean_born_charges_e": {"Ge": 2.38, "S": -0.79, "Se": -0.78}}, "run_times": ["r²SCAN+rVV10 relaxation, perturbation theory with a field and Allen–Feldman sums in our DFT code (100 atoms): 631 s on 16 vCPUs (AMD EPYC)."]}